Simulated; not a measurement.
{"formula": "Ca2NiZn2P3", "space_group": "P6_3/mmc", "property": "plasma frequency and Fermi velocity", "method": {"name": "r²SCAN", "program": "The DFT code and BoltzTraP2 26.3.1", "known_error": "In our tests on 28 metals, its plasma frequencies missed the measured ones by 13% in the median and were mostly too high, most of all in the magnets Fe and FeSn, at 1.7 and 2.6 times the measured."}, "notes": ["BoltzTraP2 interpolated the bands from 14640 irreducible k-points. The sums over the Fermi surface are at 300 K, without spin–orbit coupling. The plasma frequency is Drude's, unscreened. All electrons are taken to have one mean free path λ, which isn't calculated. Correlations that make electrons heavier are left out.", "These are the figures of the magnetic order that is given, and can change much with that order."], "caution": "The crystal's structure or ground state is in some doubt; see the notes after the results.", "values": {"plasma_frequency_eV": 2.7, "rms_fermi_velocity_1e5_m_per_s": 4.48, "resistivity_times_mean_free_path_1e-16_ohm_m2": 35.7, "lowest_plasma_frequency_eV": 0.25, "highest_plasma_frequency_eV": 3.3, "resistivity_times_mean_free_path_along_best_axis_1e-16_ohm_m2": 23.9, "resistivity_times_mean_free_path_along_worst_axis_1e-16_ohm_m2": null, "spin_polarisation_of_current_percent": -12}, "structure": {"cell": {"a": 3.939, "c": 21.951}, "sites": [["Ca", "4e", 0, 0, 0.157], ["Ni", "2c", "1/3", "2/3", 0.25], ["Zn", "4f", "1/3", "2/3", 0.5411], ["P", "2d", "1/3", "2/3", 0.75], ["P", "4f", "1/3", "2/3", 0.0741]], "relaxed_in": "r²SCAN", "starting_structure": "a calculated one, made by putting other elements into a structure from the Materials Project or the Crystallography Open Database and relaxing it with the learned potential PET-OMat"}, "ground_state": {"method": "r²SCAN", "program": "dft", "energy_above_hull_meV_per_atom": 31, "magnetic_order": "ferromagnetic", "kind_of_order_is_decided_in_this_method": false}, "notes_on_the_results": {"notes": ["The plasma frequency is 3.30 eV in the ab plane and 0.25 along c, with a root mean square of 2.70.", "The resistivity times λ is 23.9 × 10⁻¹⁶ Ω m² in the ab plane and 2200 along c, with a harmonic mean of 35.7. A product of over 999 isn't given as a value, since it is only rough, and the k-mesh's noise can make it far too low.", "The mean plasma frequency is 1.79 eV for the majority spin and 2.02 eV for the minority spin, which add in squares. In these sums the two spins have 0.05 and 0.20 states per eV and atom, with root-mean-square velocities of 6.57 and 3.76 × 10⁵ m/s. With one relaxation time, the current's spin polarisation is 12%, in favour of the minority spin.", "The remaining notes are on the crystal's structure and ground state.", "The magnetic order is undecided, since the lowest states are too close to rank with confidence. DFT often gives a metal weak moments that the real one lacks, so this one's may not be real."]}, "run_times": {"this_property": ["r²SCAN single point with band energies, 48 runs (16 atoms, 507 k-points, spin-polarised): from 23 s (bands at 66 k-points) to 84 s (bands at 698 k-points) on 16 vCPUs, summing to 49 min.", "BoltzTraP2, band interpolation and Boltzmann transport, 6 runs (16 atoms, 17 bands): from 7 s (38 irreducible k-points) to 83 s (2,695 irreducible k-points) on 4 vCPUs (AMD EPYC), summing to 2.1 min.", "BoltzTraP2, band interpolation and Boltzmann transport, 2 runs (16 atoms, 17 bands): 6.8 min (6,768 irreducible k-points) and 45 min (14,640 irreducible k-points) on 32 vCPUs (AMD EPYC).", "Together these used 41 vCPU-hours."]}}